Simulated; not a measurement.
{"formula": "Ag7SeF5", "space_group": "Cmcm", "property": "band gap", "method": {"name": "HSE06, without phonons or spin–orbit coupling", "program": "dft", "known_error": "In our tests HSE06 closed several narrow gaps, of up to 0.3 eV, and an optical one of 0.75 eV. A zero can also be false where the real crystal has a lower symmetry."}, "notes": ["The calculation keeps the crystal's symmetry, so it could miss a gap that needs orbitals or charges to order, or atoms to pair.", "The remaining notes are on the crystal's structure and ground state.", "r²SCAN puts Cu's and Ag's filled d levels too high, so such a compound's gap is typically 1 to 2 eV too narrow, and can close."], "structure": {"cell": {"a": 4.017, "b": 9.262, "c": 21.33}, "sites": [["Ag", "4c", 0, 0.4375, 0.25], ["Ag", "8f", 0, 0.0677, 0.1144], ["Ag", "8f", 0, 0.2267, 0.6811], ["Ag", "8f", 0, 0.3497, 0.0291], ["Se", "4c", 0, 0.133, 0.25], ["F", "4a", 0, 0, 0], ["F", "8f", 0, 0.3002, 0.5768], ["F", "8f", 0, 0.4075, 0.134]], "relaxed_in": "r²SCAN", "starting_structure": "a calculated one from the Alexandria database"}, "values": {"band_gap_eV": 0.0}, "ground_state": {"method": "r²SCAN", "program": "dft", "energy_above_hull_meV_per_atom": 23, "band_gap_eV": 0.0, "magnetic_order": "none"}, "notes_on_the_results": {"notes": ["The bands touch, cross or nearly do, so any gap is under 0.05 eV.", "The band edges aren't followed once the gap has closed, so how far the bands overlap or have crossed is unknown.", "The remaining notes are on the crystal's structure and ground state.", "The crystal's relaxation began in space group Cmc2_1 with 26 atoms in the primitive cell, and ended within 0.03 Å of the higher symmetry of space group Cmcm."]}, "run_times": {"this_property": ["HSE06 single point with band energies (26 atoms, 54 k-points, bands at 5 k-points): 65 s on 32 vCPUs (AMD EPYC).", "HSE06 single point (26 atoms, 54 k-points): 93 s on 32 vCPUs (Intel Xeon).", "Together these used 84 vCPU-minutes."]}}